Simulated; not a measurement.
{"formula": "HgGeI2", "space_group": "R3m", "property": "spin–orbit splittings at the band edges", "method": {"name": "r²SCAN with spin–orbit coupling", "program": "dft", "known_error": "In our tests on 11 semiconductors with no atom heavier than tellurium, r²SCAN's split-off energies were typically 5% under the measured ones (in Carrier and Wei, arXiv:cond-mat/0403409), while its gaps are usually too narrow, and its spin splittings have had only one test against measurement (Sakano et al., arXiv:1205.3005)."}, "notes": ["The bands, and so the gap, were made self-consistent with spin–orbit coupling, with no atom moved.", "The remaining notes are on the crystal's structure and ground state.", "The gap of a halide in r²SCAN+rVV10 is typically 25 to 35% too narrow, by our tests.", "With spin–orbit coupling a gap in r²SCAN+rVV10 is usually too narrow, so it needn't be nearer the real one than the gap without."], "caution": "The crystal's structure or ground state is in some doubt; see the notes after the results.", "structure": {"cell": {"a": 4.159, "c": 28.67}, "sites": [["Hg", "3a", 0, 0, 0], ["Ge", "3a", 0, 0, 0.1669], ["I", "3a", 0, 0, 0.5624], ["I", "3a", 0, 0, 0.7715]], "relaxed_in": "r²SCAN+rVV10", "starting_structure": "a calculated one from the Alexandria database"}, "values": {"r²SCAN_gap_without_the_coupling_eV": 2.03, "r²SCAN_gap_with_the_coupling_eV": 1.89, "valence_top_at": "Γ", "conduction_bottom_at": "Γ", "valence_spin_splitting_meV": 0, "valence_spin_splitting_coefficient_α_eV_Å": "under 0.05", "conduction_spin_splitting_meV": 0, "conduction_spin_splitting_coefficient_α_eV_Å": "under 0.05"}, "ground_state": {"method": "r²SCAN+rVV10", "program": "dft", "energy_above_hull_meV_per_atom": 113, "magnetic_order": "none"}, "notes_on_the_results": {"notes": ["Without the coupling, neither edge is a threefold level that lies clear of the other bands, so no split-off energy is given.", "Spins at the valence edge: the band's two branches lie within 1 meV of each other. Near Γ they have no splitting that is linear in k, or one with a coefficient under 0.05 eV Å. The fit gives about 0.018, which is too small to be resolved here.", "Spins at the conduction edge: the band's two branches lie within 1 meV of each other. Near Γ they have no splitting that is linear in k, or one with a coefficient under 0.05 eV Å. The fit gives about 0.024, which is too small to be resolved here.", "The remaining notes are on the crystal's structure and ground state.", "The crystal's strongest bonds, judged by their lengths, formed layers before its relaxation, and now form a three-dimensional network."]}, "run_times": {"this_property": ["r²SCAN single point, 2 runs (4 atoms): 8 s (100 k-points) and 14 s (338 k-points) on 4 vCPUs (Intel Xeon).", "r²SCAN single point with band energies, 2 runs (4 atoms, 100 k-points): 9 s (bands at 4 k-points) and 16 s (bands at 59 k-points) on 4 vCPUs (Intel Xeon).", "r²SCAN+SOC single point with band energies (4 atoms, 100 k-points, with a search for the band edges over many further k-points): 15 s on 16 vCPUs (Intel Xeon).", "Together these used 7.1 vCPU-minutes."]}}